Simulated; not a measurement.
{"formula": "S", "space_group": "R-3", "property": "relaxed structure and ground state", "method": {"name": "PBE+D3", "program": "dft", "in_general": "The crystal is relaxed with density functional theory in a plane-wave PAW code, using PBE+D3, with spin. That is PBE, a GGA functional, with the D3(BJ) correction for dispersion forces. DFT starts from a learned potential's guess (PET-MAD or PET-OMat) where that lies near the starting structure, and from the starting structure too where the guess goes far. A few collinear magnetic orders are tried wherever a moment survives, and the relaxation keeps the starting symmetry unless such an order lowers it. All this is at 0 K, for perfectly ordered crystals, without zero-point energy, spin–orbit coupling or a Hubbard U."}, "structure": {"cell": {"a": 10.572, "c": 4.178}, "sites": [["S", "18f", 0.0422, 0.1948, 0.1076]], "relaxed_in": "PBE+D3", "starting_structure": "a measured one from the Crystallography Open Database", "before_relaxation": {"space_group": "R-3", "cell": {"a": 10.818, "c": 4.28}, "sites": [["S", "18f", 0.0428, 0.1882, 0.1055]]}}, "values": {"volume_Å3_per_atom": 22.46, "density_g_per_cm3": 2.37, "formation_energy_eV_per_atom": 0.038, "band_gap_eV": 1.82, "least_direct_gap_eV": 1.96, "magnetic_order": "none"}, "measured": ["Measured at an unlisted temperature: a = 10.818 Å and c = 4.280 Å (Donohue et al., Journal of the American Chemical Society, 1961; COD 9012311). The relaxed volume is 6.8% smaller. In the measured cell, the relaxed fractional coordinates put every atom within 0.08 Å of its measured place."], "notes_on_the_results": {"notes": ["Relaxed S: space group R-3, 6 atoms in the primitive cell, 22.46 Å³ per atom, 2.37 g/cm³", "Neighbours: S has 2 S at 2.08 Å (103° apart).", "The strongest bonds, judged by their lengths, form separate S₆ groups, and the shortest contact between those is S–S at 3.31 Å.", "Formation energy: 0.038 eV per atom, from orthorhombic S₈ (space group Fddd).", "Magnetism: no moments survive from a start with parallel spins.", "Band gap (PBE+D3): 1.82 eV, indirect, from the zone-boundary point k = (0, 1, 0.5) to a point near k = (0.48, −0.41, 0.15). The least direct gap is 1.96 eV, at the zone-boundary point k = (0, 1, 0.5). Here k is in the reciprocal axes of the conventional cell."]}, "run_times": {"this_calculation": ["PBE+D3 single point (6 atoms, 56 k-points, spin-polarised): 4 s on 4 vCPUs (Intel Xeon).", "PBE+D3 relaxation, 3 runs (6 atoms): from 4 s (112 k-points, 3 steps) to 7 s (56 k-points, 9 steps) on 4 vCPUs, summing to 17 s.", "PBE+D3 single point with band energies, 3 runs (6 atoms, 112 k-points): from 3 s (bands at 38 k-points) to 5 s (bands at 40 k-points) on 4 vCPUs, summing to 12 s.", "s-dftd3, D3 dispersion energies at several volumes (6 atoms): 1 s on 4 vCPUs (Intel Xeon).", "Together these used 2.3 vCPU-minutes."]}}